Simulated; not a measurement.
{"formula": "C8H10N4O4S", "space_group": "P-1", "property": "refractive index and optical absorption", "method": {"name": "r²SCAN+rVV10 by independent particles, moved to HSE06's gap, without excitons, local fields, phonons or spin–orbit coupling", "program": "dft", "known_error": "In our tests on three crystals of molecules or rare-gas atoms the refractive index was 6 to 9% too high, partly because their relaxed cells are denser than the measured ones."}, "notes": ["Local fields, which are strong in a molecule or a molecular ion, would lower the index most along its bonds, and can halve the birefringence, though they hardly changed a carbonate's.", "The onsets rest on HSE06's gap, which is too narrow in such crystals, and leave out excitons, which lower a real edge and so take back much of that error, or reverse it. In our two tests, that gap lay 0.3 and 0.4 eV above the measured edge of absorption.", "Coordinates of k are in the reciprocal axes of the conventional cell."], "caution": "The crystal's structure or ground state is in some doubt; see the notes after the results.", "structure": {"cell": {"a": 5.999, "b": 7.166, "c": 12.184, "alpha": 76.04, "beta": 84.74, "gamma": 88.4}, "sites": [["C", "2i", 0.0822, 0.3271, 0.3973], ["C", "2i", 0.09, 0.2459, 0.6011], ["C", "2i", 0.1301, 0.7525, 0.5872], ["C", "2i", 0.1253, 0.8304, 0.3861], ["C", "2i", 0.1622, 0.1948, 0.9896], ["C", "2i", 0.1923, 0.3243, 0.4926], ["C", "2i", 0.2183, 0.2537, 0.6991], ["C", "2i", 0.2359, 0.8319, 0.4806], ["H", "2i", -0.0032, 0.066, 0.8157], ["H", "2i", 0.1009, 0.6894, 0.9374], ["H", "2i", 0.1313, 0.6864, 0.079], ["H", "2i", 0.1577, 0.3909, 0.3127], ["H", "2i", 0.2118, 0.8875, 0.3032], ["H", "2i", 0.357, 0.3871, 0.4834], ["H", "2i", 0.3959, 0.062, 0.9007], ["H", "2i", 0.3733, 0.4483, 0.1474], ["H", "2i", 0.4016, 0.8918, 0.4712], ["H", "2i", 0.4518, 0.6028, 0.208], ["O", "2i", 0.1699, 0.6528, 0.7789], ["O", "2i", 0.3321, 0.5687, 0.1674], ["O", "2i", 0.3948, 0.3434, 0.6849], ["O", "2i", 0.4123, 0.8546, 0.6753], ["N", "2i", 0.0376, 0.7228, 0.0102], ["N", "2i", 0.1313, 0.1564, 0.8033], ["N", "2i", 0.246, 0.753, 0.6873], ["N", "2i", 0.253, 0.1455, 0.8954], ["S", "2i", 0.3096, 0.1455, 0.1074]], "relaxed_in": "r²SCAN+rVV10", "starting_structure": "a measured one from the Crystallography Open Database"}, "values": {"refractive_index_at_long_wavelengths": 1.86, "electronic_permittivity": 3.45, "refractive_index_at_589_nm": 1.95, "refractive_index_at_589_nm_by_polarisation": {"at 20° from b": 1.65, "at 32° from a": 2.0, "at 20° from c": 2.17}, "birefringence_at_long_wavelengths": 0.424, "birefringence_at_589_nm": 0.52, "abbe_number": null, "onset_of_direct_absorption_at_1_per_μm_eV": 2.56, "onset_above_band_gap_eV": 0.13, "onset_of_direct_absorption_at_10_per_μm_eV": 3.6, "direct_absorption_at_589_nm_per_μm": 0, "efficiency_of_an_ideal_solar_cell_0.5_μm_thick_by_direct_absorption_percent": 9.7}, "ground_state": {"method": "r²SCAN+rVV10", "program": "dft", "energy_above_hull_meV_per_atom": 303, "magnetic_order": "none"}, "notes_on_the_results": {"notes": ["Every transition is moved up by 0.87 eV, which makes the least direct gap 2.56 eV, as in HSE06. The band gap in HSE06 is 2.43 eV, and without phonons nothing is absorbed between the two.", "The transition across r²SCAN+rVV10's least direct gap, at the zone-boundary point k = (0.5, 0.5, 0.5), is weak: its Kane energy 2|p|²/m is 0.09 eV, as a mean over polarisations. The first transition at that point whose mean Kane energy is 1 eV or more lies 3.00 eV higher.", "Some polarisation reaches 1 per μm at 2.56 eV, and at 2.66 eV all of them do, a spread of 0.10 eV. The first polarisation lies at 47° from a and the last at 17° from b, 86° apart.", "Up to 10 eV, the mean ε₂, smoothed by 0.1 eV, has peaks of 0.71 at 2.7 eV, 2.4 at 4.2 eV, 3.6 at 5.8 eV and 2.1 at 9.6 eV.", "The mean index rises by 0.1942 from 656 to 486 nm, for an Abbe number of 4.9, which doesn't count, since the crystal absorbs at or near those wavelengths.", "Sunlight (AM1.5G) offers 7.2 mA/cm² above the band gap of 2.43 eV, of which a film 500 nm thick on a mirror, with no reflection at its front, absorbs 5.0 by direct transitions. With only the radiative loss of a perfect absorber with that gap, a film's efficiency would be 9.7%.", "The remaining notes are on the crystal's structure and ground state.", "In our tests on crystals of molecules, so narrow a gap in r²SCAN+rVV10 was typically 25 to 40% narrower than HSE06's, which may itself be too narrow."]}, "run_times": {"this_property": ["HSE06 single point with band energies (54 atoms, 24 k-points, bands at 5 k-points): 32 s on 32 vCPUs (AMD EPYC).", "r²SCAN+rVV10 single point with independent-particle optics (54 atoms, 36 k-points, 18-point k-mesh for the optics, 218 bands, k·p interpolation between the k-points): 36 s on 16 vCPUs (AMD EPYC).", "r²SCAN+rVV10 single point with independent-particle optics (54 atoms, 36 k-points, 1 k-point for the optics, 69 empty bands): 28 s on 16 vCPUs (AMD EPYC).", "Together these used 34 vCPU-minutes."]}}